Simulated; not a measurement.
{"formula": "LaPd9Sn2", "space_group": "P4/mmm", "property": "Bader charges", "method": {"name": "r²SCAN, with Bader's analysis of the density", "program": "our DFT code", "known_error": "In our tests on over 100 crystals, our DFT code's and VASP's mean charges of an element differed by 0.01 e in the median, and by about 0.3 e at most, in perchlorates, where our DFT code's match a calculation with all the electrons."}, "notes": ["Sites are numbered by element in the order of the structure's list, and are given only where an element's atoms differ by 0.05 e or more.", "A Bader charge is not an oxidation state: in a salt it's usually smaller, and in an alloy it also counts how the atoms share the space.", "Our own script averages the atoms' charges, and gives any maximum of the density on a bond between two like atoms of a non-metal or metalloid to those atoms.", "Electrons between the atoms, as in an electride, count as an atom's unless the density has a maximum there.", "The values leave out spin–orbit coupling."], "structure": {"cell": {"a": 4.097, "c": 12.068}, "sites": [["La", "1a", 0, 0, 0], ["Pd", "1c", 0.5, 0.5, 0], ["Pd", "2e", 0, 0.5, 0.5], ["Pd", "2h", 0.5, 0.5, 0.3401], ["Pd", "4i", 0, 0.5, 0.1805], ["Sn", "2g", 0, 0, 0.339]], "relaxed_in": "r²SCAN", "starting_structure": "a calculated one from the Alexandria database"}, "values": {"mean_charges_e": {"La": 1.46, "Pd": -0.35, "Sn": 0.86}, "charges_of_unlike_sites_e": {"Pd1": -0.5, "Pd2": -0.3, "Pd3": -0.26, "Pd4": -0.39}, "mean_basin_volumes_Å3": {"La": 17.9, "Pd": 17.0, "Sn": 15.7}}, "ground_state": {"method": "r²SCAN", "program": "our DFT code", "energy_above_hull_meV_per_atom": 20, "magnetic_order": "none"}, "run_times": {"this_property": ["Our DFT code, r²SCAN single point with Bader charges (12 atoms, 432 k-points): 37 s on 4 vCPUs (AMD EPYC)."]}}